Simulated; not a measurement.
{"formula": "Rb7NaZn2O6", "space_group": "P-1", "property": "relaxed structure and formation energy", "method": {"name": "r²SCAN", "program": "dft", "known_error": "On oxides and halides in our tests, it missed measured formation enthalpies by 0.07 eV per atom and volumes by 1% on average. Its competing phases and elements may have used any of our builds. Put on one zero, their energies agreed within 0.13 meV per atom in nine of ten, but about one magnetic run in fifty ended in another state."}, "notes": ["A learned potential took the relaxation's first steps, and DFT finished it. No distortion of lower symmetry was looked for, except any that an order of spins or orbitals brings, so the crystal may be unstable against one.", "The hull is built from a list of measured and predicted phases of these elements, in the same method. Most of those were relaxed by a learned potential and then loosely by DFT, which in a few left the potential's cell as it was.", "A label such as Rb1 counts that element's sites, in the structure's order.", "The formation energy is relative to bcc Rb, bcc Na, hcp Zn and O₂ molecules.", "Our list of phases has no other structure of this formula, so none was compared.", "The gap of an oxide of Zn, Cd, In or tetravalent Sn in r²SCAN is often half the real one."], "structure": {"cell": {"a": 7.088, "b": 9.402, "c": 11.204, "alpha": 105.83, "beta": 91.97, "gamma": 108.87}, "sites": [["Rb", "2i", 0.0137, 0.3774, 0.3149], ["Rb", "2i", 0.0264, 0.0173, 0.3162], ["Rb", "2i", 0.0634, 0.8391, 0.022], ["Rb", "2i", 0.2854, 0.563, 0.0896], ["Rb", "2i", 0.4517, 0.1651, 0.5972], ["Rb", "2i", 0.4653, 0.9839, 0.8141], ["Rb", "2i", 0.473, 0.6346, 0.6313], ["Na", "2i", 0.1966, 0.3869, 0.7834], ["Zn", "2i", 0.0814, 0.7533, 0.438], ["Zn", "2i", 0.4115, 0.2528, 0.0584], ["O", "2i", 0.1537, 0.7461, 0.2748], ["O", "2i", 0.1986, 0.3272, 0.5531], ["O", "2i", 0.2224, 0.1778, 0.162], ["O", "2i", 0.2715, 0.8364, 0.5831], ["O", "2i", 0.3099, 0.6723, 0.8786], ["O", "2i", 0.3189, 0.2479, 0.8946]], "relaxed_in": "r²SCAN", "before_relaxation": {"source": "a calculated one from the Materials Project", "space_group": "P-1", "cell": {"a": 7.209, "b": 9.597, "c": 11.443, "alpha": 105.95, "beta": 92, "gamma": 108.73}, "sites": [["Rb", "2i", 0.0115, 0.3767, 0.3164], ["Rb", "2i", 0.0242, 0.0158, 0.3133], ["Rb", "2i", 0.0636, 0.8392, 0.0191], ["Rb", "2i", 0.2933, 0.5709, 0.0918], ["Rb", "2i", 0.4525, 0.1649, 0.5927], ["Rb", "2i", 0.4652, 0.9836, 0.8117], ["Rb", "2i", 0.4714, 0.6318, 0.6347], ["Na", "2i", 0.1935, 0.3854, 0.7846], ["Zn", "2i", 0.0808, 0.7543, 0.4385], ["Zn", "2i", 0.4072, 0.2517, 0.059], ["O", "2i", 0.1566, 0.7487, 0.2765], ["O", "2i", 0.1997, 0.3274, 0.5555], ["O", "2i", 0.2187, 0.1807, 0.1638], ["O", "2i", 0.271, 0.8355, 0.5836], ["O", "2i", 0.3134, 0.6735, 0.8798], ["O", "2i", 0.3145, 0.2443, 0.8949]]}}, "values": {"formation_energy_eV_per_atom": -1.352, "energy_above_hull_meV_per_atom": 1, "cohesive_energy_eV_per_atom": 3.0, "band_gap_eV": 2.13, "gap_is_direct": false, "least_direct_gap_eV": 2.15, "density_g_per_cm3": 4.18, "volume_Å3_per_atom": 21.05, "magnetic_order": "none", "dimensions_of_bonding": 3, "is_polar": false, "nearest_neighbours_Å": {"Zn–O": 1.88, "Na–O": 2.36, "Rb–O": 2.66}, "neighbours": {"Rb1": "5 O at 2.87 to 3.44 Å, 2 Zn at 3.29 and 3.33 Å, 2 Rb at 3.42 and 3.49 Å and 1 Na at 3.42 Å [1 more O at 3.57 Å]", "Rb2": "5 O at 2.72 to 3.21 Å [1 more O at 3.82 Å]", "Rb3": "5 O at 2.78 to 3.28 Å and 1 Zn at 3.22 Å", "Rb4": "4 O (3 at 2.71 to 2.81 and 1 at 3.25 Å) and 2 Zn at 3.12 and 3.25 Å [RbO₄, with angles of 74 to 160°; 1 more O at 3.82 Å]", "Rb5": "5 O (4 at 2.81 to 2.89 and 1 at 3.44 Å), 1 Zn at 3.21 Å and 1 Rb at 3.34 Å", "Rb6": "5 O at 2.66 to 3.44 Å, 2 Zn at 3.26 and 3.31 Å and 3 Rb (1 at 3.34, 1 at 3.38 and 1 at 3.41 Å) [1 more O at 3.88 Å]", "Rb7": "5 O at 2.79 to 3.16 Å", "Na": "4 O (2 at 2.36, 1 at 2.44 and 1 at 2.49 Å) [NaO₄, with angles of 83 to 120°]", "Zn1 and Zn2": "3 O at 1.88 to 1.91 Å [ZnO₃ trigonal plane]", "O1": "1 Zn at 1.91 Å, 1 Na at 2.36 Å and 6 Rb (3 at 2.71 to 2.90 and 3 at 3.28 to 3.44 Å)", "O2 and O5": "1 Zn at 1.90 Å, 1 Na at 2.44 to 2.49 Å and 5 Rb at 2.79 to 3.21 Å", "O3 and O4": "1 Zn at 1.88 to 1.89 Å and 6 Rb at 2.66 to 3.10 Å", "O6": "1 Zn at 1.91 Å, 1 Na at 2.36 Å and 6 Rb at 2.76 to 3.44 Å"}, "shortest_distances_of_other_pairs_Å": {"Na–Zn": 2.82, "Rb–Na": 3.31, "Rb–Rb": 3.33}, "lowest_mixture_of_other_formulas": [{"formula": "Rb4ZnO3", "space_group": "P-1", "share_of_atoms": 0.857, "formation_energy_eV_per_atom": -1.332, "structure_is_from": "our own calculations"}, {"formula": "Na6ZnO4", "space_group": "P6_3mc", "share_of_atoms": 0.098, "formation_energy_eV_per_atom": -1.461, "structure_is_from": "the Materials Project"}, {"formula": "RbNaZnO2", "space_group": "C2/c", "share_of_atoms": 0.045, "formation_energy_eV_per_atom": -1.509, "structure_is_by_analogy": true}], "energy_above_that_mixture_meV_per_atom": 1}, "notes_on_the_results": {"notes": ["Through its 4 O, Na shares an edge with 1 Zn, and corners with 2 Zn. Through its 3 O, Zn1 shares an edge with 1 Na. Through its 3 O, Zn2 shares corners with 2 Na. That count leaves out Rb.", "The relaxed crystal is itself among the listed phases, one from the Materials Project, and the Materials Project or the COD lists a sample in its space group.", "No moments survive from a start with parallel spins.", "The band gap is indirect, from the zone-boundary point k = (0, 0, 0.5) to Γ. At their nearest, the two edges' k-points lie 0.29 Å⁻¹ apart. The least direct gap lies at Γ. Here k is in the reciprocal axes of the conventional cell."]}, "run_times": {"relaxation_and_ground_state": ["The learned potential PET-MAD, first guess at the structure, which DFT may not use (32 atoms): 14 s on 4 vCPUs (AMD EPYC).", "r²SCAN single point, 2 runs (32 atoms): 18 s (18 k-points, spin-polarised) and 28 s (72 k-points) on 16 vCPUs (AMD EPYC).", "r²SCAN relaxation (32 atoms, 18 k-points, 5 steps): 16 s on 16 vCPUs (AMD EPYC).", "r²SCAN single point with band energies, 2 runs (32 atoms, 18 k-points): 19 s (bands at 29 k-points) and 38 s (bands at 77 k-points) on 16 vCPUs (AMD EPYC).", "Together these used 33 vCPU-minutes."]}}